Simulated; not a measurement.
{"subject": "Diffusion of Ag in place of Rh, with one Rh vacancy, along the Σ3 (111)[1-10] symmetric tilt boundary of RhAl (CsCl type)", "series": ["Vacancies, alone or with a guest, diffusing along the Σ3 (111)[1-10] symmetric tilt boundary of RhAl (CsCl type), in which the moving element changes", "Diffusion of Ag in place of Rh, with one Rh vacancy, along grain boundaries of RhAl (CsCl type), in which the boundary changes"], "method": "Plane-wave PAW r²SCAN, at a cutoff of 450 eV, with no spin–orbit coupling, zero-point energy, tunnelling or entropy. The periodic cell has 112 sites and one defect, 8.4 Å from its images. Its size is fixed, as are the atoms at its second boundary, 12.4 Å away. The perfect crystal's cell has 128 sites, and meshes that are about as dense. A learned potential proposed the defect's forms and the hops between them, some of several atoms at once, within about 4.5 Å of the boundary. An optimiser of ours then relaxed on r²SCAN's forces the forms that might be lowest, and the forms and saddles of the lowest routes, aiming at 0.03 eV/Å, on 6 k-points and with a Gaussian smearing of 0.25 eV. Those runs had no spin. It passed by those of the host's hops that the potential, corrected by the case's DFT results, put about 0.3 eV or more under their route's top. Hops in which atoms pass from site to site in a ring round the cell, or that take an antisite about half its width from the rest of the defect, were left out. Each relaxed hop was traced from end to end, in steps that move no atom by more than about 1 Å, so a short one may have no points but its ends and its top. No frequencies were calculated. Each energy is a single point on 39 k-points, with a search for lower electronic states, extrapolated from a smearing of 0.15 eV. There the program solves a few k-points and interpolates to the rest, and the search's trials take a coarser mesh. The other methods are such single points on r²SCAN's deciding structures, on 39 k-points, scaled to their own volume of RhAl: PBEsol (360 eV, lengths × 0.9977) and RPBE (360 eV, lengths × 1.0142). Lengths, charges and moments are r²SCAN's. A route is a chain of hops that carries Ag on without end, at least partly along the named direction, and its migration barrier is its highest point over that defect's lowest form. A guest and its vacancy or extra atom travel together, within about half the cell's width, so routes on which they part are left out. Of the host's atoms only Rh was sent from site to site, so forms and routes with antisites weren't sought, though any that turned up count. They could raise or lower the barrier. Each migration barrier counts from the lowest state in its own cell, so where the boundary binds the mover it can have a higher one than the crystal and still carry more.", "known_errors": "In random cases without a gap, a second search, twice as hard and on another potential, changed the easiest direction's value by 0.03 eV on average (2% of the mean value), and by over 0.1 eV in 4 of 32, and the other direction's by 0.02 eV on average (1% of the mean value), and by over 0.1 eV in 3 of 32. In tests, mostly of metals' grain boundaries, a new search in a cell of about twice the area changed the easiest direction's value by 0.15 eV on average (8% of the mean value), and by over 0.1 eV in 7 of 12, and the other direction's by 0.13 eV on average (6% of the mean value), and by over 0.1 eV in 3 of 11. One ordered boundary or interface at 0 K isn't a real one, which is more disordered and has many routes. ", "lab_check": "Too few measurements could be compared to pass or fail our migration barriers in conducting compounds. The mean error of r²SCAN was 1.56 eV for 3 loosely measured activation energies of guests in films of TiN (205% of their size, with all of ours too high). Such measurements disagree widely, and a film may have open gaps between its grains.", "clean_boundary": {"method": "r²SCAN", "crystal": "CsCl type", "sigma": 3, "disorientation_deg": 60.0, "energy_J_m2": 1.667, "excess_volume_A": 0.4, "work_of_separation_J_m2": 3.26, "roomiest_hole_radius_A": 2.08, "roomiest_hole_radius_in_the_bulk_A": 1.67, "repeat_in_coincidence_cells": 1, "found_by": "A search of 989 trials on interatomic potentials, ranked by the learned PET-MAD, varied the grains' slide, the boundary's number of atoms and its repeat, at the crystal's composition. r²SCAN relaxed the lowest candidates, and this is the lowest of those that ended soundly, or the simplest that ties with it."}, "doubts": ["Some of these results are doubtful; see the notes after them."], "in_the_perfect_crystal": [{"defect": "Ag in place of Rh, with one Rh vacancy", "searched": {"PET-MAD": {"starts": 20, "forms": 4, "paths": 13}, "r²SCAN": {"forms": 4, "paths": 2}}, "forms": [{"form": "A", "Ag": {"neighbours_A": {"Al": [2.63, 2.63, 2.63, 2.63, 2.64, 2.64, 2.65, 2.65], "Rh": [2.93, 2.95, 2.95, 2.95, 2.95]}, "next_atom_beyond_those_A": 4.2, "Voronoi_volume_A3": 14.1, "from_the_nearest_Rh_site_A": 0.02, "Bader_charge_e": -1.41}, "emptiest_Rh_site_before_it_was_emptied": {"neighbours_A": {"Al": [2.58, 2.58, 2.58, 2.58, 2.58, 2.58, 2.58, 2.58], "Rh": [2.98, 2.98, 2.98, 2.98, 2.98, 2.98]}, "next_atom_beyond_those_A": 4.21, "Voronoi_volume_A3": 13.2}, "nearest_atom_to_that_site_now_A": 2.48, "Ag_to_that_A": 3.0, "over_the_lowest_form_eV": {"r²SCAN": 0.0}}, {"form": "B", "Ag": {"neighbours_A": {"Al": [2.64, 2.64, 2.64, 2.64, 2.66, 2.66, 2.66, 2.66], "Rh": [2.95, 2.95, 2.96, 2.96, 2.99, 2.99]}, "next_atom_beyond_those_A": 4.19, "Voronoi_volume_A3": 14.0, "from_the_nearest_Rh_site_A": 0.03, "Bader_charge_e": -1.05}, "emptiest_Rh_site_before_it_was_emptied": {"neighbours_A": {"Al": [2.58, 2.58, 2.58, 2.58, 2.58, 2.58, 2.58, 2.58], "Rh": [2.98, 2.98, 2.98, 2.98, 2.98, 2.98]}, "next_atom_beyond_those_A": 4.21, "Voronoi_volume_A3": 13.2}, "nearest_atom_to_that_site_now_A": 2.42, "Ag_to_that_A": 4.18, "over_the_lowest_form_eV": {"r²SCAN": 0.02}}, {"form": "C", "Ag": {"neighbours_A": {"Al": [2.63, 2.63, 2.63, 2.65, 2.65, 2.65, 2.68, 2.75], "Rh": [2.94, 2.94, 2.94, 3.0, 3.0, 3.0]}, "next_atom_beyond_those_A": 4.17, "Voronoi_volume_A3": 14.1, "from_the_nearest_Rh_site_A": 0.06, "Bader_charge_e": -1.07}, "emptiest_Rh_site_before_it_was_emptied": {"neighbours_A": {"Al": [2.58, 2.58, 2.58, 2.58, 2.58, 2.58, 2.58, 2.58], "Rh": [2.98, 2.98, 2.98, 2.98, 2.98, 2.98]}, "next_atom_beyond_those_A": 4.21, "Voronoi_volume_A3": 13.2}, "nearest_atom_to_that_site_now_A": 2.35, "Ag_to_that_A": 5.1, "over_the_lowest_form_eV": {"r²SCAN": 0.07}}], "main_hops": [{"hop": 1, "between_forms": ["A", "A"], "atoms_that_move_A": [["Ag", 3.02]], "Ag_at_the_top": {"neighbours_A": {"Al": [2.39, 2.39, 2.39, 2.39]}, "next_atom_beyond_those_A": 3.32, "Voronoi_volume_A3": 17.5, "Bader_charge_e": -0.96}, "top_over_its_two_ends_eV": {"r²SCAN": [2.32, 2.32]}, "top_over_the_lowest_form_eV": {"r²SCAN": 2.32}}, {"hop": 2, "between_forms": ["A", "B"], "atoms_that_move_A": [["Rh", 3.04]], "Rh_at_the_top": {"neighbours_A": {"Al": [2.32, 2.32, 2.33, 2.33]}, "next_atom_beyond_those_A": 3.26, "Voronoi_volume_A3": 16.9, "Bader_charge_e": -1.75}, "top_over_its_two_ends_eV": {"r²SCAN": [3.52, 3.5]}, "top_over_the_lowest_form_eV": {"r²SCAN": 3.52}}], "lowest_route_in_any_direction": {"hops_in_a_repeat": 5, "repeat_A": 2.98, "highest_hop": 2, "migration_barrier_eV": {"r²SCAN": 3.52, "PBEsol": 3.47, "RPBE": 3.08}}}], "at_the_boundary": [{"defect": "Ag in place of Rh, with one Rh vacancy", "searched": {"PET-MAD": {"starts": 47, "forms": 40, "paths": 56}, "r²SCAN": {"forms": 8, "paths": 3, "further_tops_looked_at": 2}}, "forms": [{"form": "A", "Ag": {"height_A": 0.06, "neighbours_A": {"Al": [2.73, 2.78, 2.78, 2.79, 2.83, 3.06, 3.06, 3.06], "Rh": [3.01, 3.01, 3.01, 3.13, 3.13, 3.13]}, "next_atom_beyond_those_A": 4.21, "Voronoi_volume_A3": 17.7, "from_the_nearest_Rh_site_A": 0.06}, "emptiest_Rh_site_before_it_was_emptied": {"height_A": 1.93, "neighbours_A": {"Al": [2.53, 2.53, 2.53, 2.55, 2.55, 2.55, 2.55], "Rh": [2.99, 2.99, 2.99, 3.11, 3.11, 3.11]}, "next_atom_beyond_those_A": 3.87, "Voronoi_volume_A3": 14.4}, "nearest_atom_to_that_site_now_A": 2.15, "Ag_to_that_A": 5.21, "over_the_lowest_form_eV": {"r²SCAN": 0.0}}, {"form": "B", "Ag": {"height_A": 1.25, "neighbours_A": {"Al": [2.46, 2.61, 2.61], "Rh": [2.65, 2.72, 2.72]}, "next_atom_beyond_those_A": 3.01, "Voronoi_volume_A3": 16.7, "from_the_nearest_Rh_site_A": 1.72}, "antisites": ["Al on Rh, 5.2 Å from the empty site"], "atoms_between_sites": ["Ag"], "element_of_the_empty_site": "Rh", "emptiest_Rh_site_before_it_was_emptied": {"height_A": 0.0, "neighbours_A": {"Al": [2.71, 2.71, 2.72, 2.72, 2.72, 2.72, 2.72, 2.72], "Rh": [3.11, 3.11, 3.11, 3.11, 3.11, 3.11]}, "next_atom_beyond_those_A": 4.21, "Voronoi_volume_A3": 16.2}, "nearest_atom_to_that_site_now_A": 0.19, "Ag_to_that_A": 3.52, "host_atoms_well_off_their_sites": 1, "over_the_lowest_form_eV": {"r²SCAN": 1.34}}, {"form": "C", "Ag": {"height_A": 1.24, "neighbours_A": {"Al": [2.43, 2.62, 2.68, 2.91, 2.94], "Rh": [2.63, 2.81, 2.96, 3.03, 3.03]}, "next_atom_beyond_those_A": 3.87, "Voronoi_volume_A3": 19.0, "from_the_nearest_Rh_site_A": 2.42}, "antisites": ["Ag on Al, 2.5 Å from the empty site"], "atoms_between_sites": ["Al"], "element_of_the_empty_site": "Rh", "emptiest_Rh_site_before_it_was_emptied": {"height_A": 1.93, "neighbours_A": {"Al": [2.53, 2.53, 2.53, 2.55, 2.55, 2.55, 2.55], "Rh": [2.99, 2.99, 2.99, 3.11, 3.11, 3.11]}, "next_atom_beyond_those_A": 3.87, "Voronoi_volume_A3": 14.4}, "nearest_atom_to_that_site_now_A": 2.36, "Ag_to_that_A": 2.45, "host_atoms_well_off_their_sites": 1, "over_the_lowest_form_eV": {"r²SCAN": 1.63}}, {"form": "D", "Ag": {"height_A": 1.18, "neighbours_A": {"Al": [2.58, 2.72, 2.74, 2.79, 2.99], "Rh": [2.7, 2.76, 2.99, 3.17]}, "next_atom_beyond_those_A": 3.34, "Voronoi_volume_A3": 18.3, "from_the_nearest_Rh_site_A": 1.11}, "emptiest_Rh_site_before_it_was_emptied": {"height_A": 1.93, "neighbours_A": {"Al": [2.53, 2.53, 2.53, 2.55, 2.55, 2.55, 2.55], "Rh": [2.99, 2.99, 2.99, 3.11, 3.11, 3.11]}, "next_atom_beyond_those_A": 3.87, "Voronoi_volume_A3": 14.4}, "nearest_atom_to_that_site_now_A": 2.36, "Ag_to_that_A": 3.6, "host_atoms_well_off_their_sites": 1, "over_the_lowest_form_eV": {"r²SCAN": 1.73}}], "main_hops": [{"hop": 1, "between_forms": ["D", "C"], "atoms_that_move_A": [["Ag", 1.54]], "Ag_at_the_top": {"height_A": 1.18, "neighbours_A": {"Al": [2.58, 2.72, 2.74, 2.79, 2.99], "Rh": [2.7, 2.76, 2.99, 3.17]}, "next_atom_beyond_those_A": 3.34, "Voronoi_volume_A3": 18.3}, "top": "Its higher end, as no barrier was found between the two.", "top_over_its_two_ends_eV": {"r²SCAN": [0.0, 0.1]}, "top_over_the_lowest_form_eV": {"r²SCAN": 1.73}}, {"hop": 2, "between_forms": ["C", "B"], "atoms_that_move_A": [["Rh", 3.05], ["Al", 2.28]], "Rh_at_the_top": {"height_A": 0.29, "neighbours_A": {"Al": [2.4, 2.45, 2.5, 2.62, 2.78], "Rh": [2.76], "Ag": [3.0]}, "next_atom_beyond_those_A": 3.08, "Voronoi_volume_A3": 17.8}, "top_over_its_two_ends_eV": {"r²SCAN": [0.79, 1.08]}, "top_over_the_lowest_form_eV": {"r²SCAN": 2.41}}], "lowest_route_along_[1-10]": {"hops_in_a_repeat": 8, "repeat_A": {"[1-10]": 2.1, "[11-2]": 3.65}, "highest_hop": 2, "migration_barrier_eV": {"r²SCAN": 2.41, "PBEsol": 2.32, "RPBE": 2.11}}, "lowest_route_along_[11-2]": {"hops_in_a_repeat": 8, "repeat_A": {"[1-10]": 2.1, "[11-2]": 3.65}, "highest_hop": 2, "migration_barrier_eV": {"r²SCAN": 2.41, "PBEsol": 2.32, "RPBE": 2.11}}}], "result": {"in the perfect crystal": {"migration_barrier_eV": {"r²SCAN": 3.52, "PBEsol": 3.47, "RPBE": 3.08}}, "along [1-10]": {"migration_barrier_eV": {"r²SCAN": 2.41, "PBEsol": 2.32, "RPBE": 2.11}}, "along [11-2]": {"migration_barrier_eV": {"r²SCAN": 2.41, "PBEsol": 2.32, "RPBE": 2.11}}, "segregation_energy_eV_negative_if_bound": {"r²SCAN": -1.55, "PBEsol": -1.51, "RPBE": -1.47}, "easiest_top_over_the_lowest_state_in_the_perfect_crystal_eV": {"r²SCAN": 0.86, "PBEsol": 0.8, "RPBE": 0.65}, "easiest_direction_less_the_perfect_crystal_eV": {"r²SCAN": -1.11, "PBEsol": -1.15, "RPBE": -0.97}, "agreement": "The methods agree on the sign. In r²SCAN, PBEsol and RPBE the migration barrier is lower along the boundary. They span 0.18 eV, or 16% of the largest.", "with_the_segregation_energy_counted": {"about": "That difference plus the segregation energy is the change in the activation energy of the flux that this defect carries, while it's dilute and in equilibrium with the perfect crystal. A strongly bound one soon fills its sites, and then gains less. Another defect may carry more.", "easiest_direction_less_the_perfect_crystal_eV": {"r²SCAN": -2.66, "PBEsol": -2.66, "RPBE": -2.43}, "agreement": "The methods agree on the sign. In r²SCAN, PBEsol and RPBE that flux has a lower activation energy along the boundary. They span 0.23 eV, or 9% of the largest."}, "log10_rates": {"about": "The common logarithm of (kT/h) exp(−E/kT), per second, with that migration barrier as E. The prefactor is assumed, and entropies and correlation are left out, so it may be off by a few powers of ten. It's for a defect that is already there.", "at_100_C": {"easiest direction": {"r²SCAN": -19.7, "PBEsol": -18.4, "RPBE": -15.6, "spread": 4.1}, "perfect crystal": {"r²SCAN": -34.7, "PBEsol": -34.0, "RPBE": -28.7, "spread": 6.0}}, "at_400_C": {"easiest direction": {"r²SCAN": -4.9, "PBEsol": -4.2, "RPBE": -2.7, "spread": 2.2}, "perfect crystal": {"r²SCAN": -13.2, "PBEsol": -12.8, "RPBE": -9.9, "spread": 3.3}}}}, "structures": {"of": "Ag in place of Rh, with one Rh vacancy, at the boundary, relaxed in r²SCAN", "cell_A": [[8.4246, 0.0, 0.0], [4.2123, 7.2959, 0.0], [0.0, 0.0, 24.8671]], "boundary_at_z_A": 12.43, "symbols": "Al Al Al Al Al Al Al Al Rh Rh Rh Rh Rh Rh Rh Rh Rh Rh Rh Rh Al Al Al Al Al Al Al Al Al Al Al Al Al Al Al Al Al Al Al Al Al Al Al Al Al Al Al Al Al Al Al Al Al Al Al Al Al Al Al Al Al Al Al Al Al Al Al Al Rh Rh Rh Rh Rh Rh Rh Rh Rh Rh Rh Rh Rh Rh Rh Rh Rh Rh Rh Rh Rh Rh Rh Rh Rh Rh Rh Rh Rh Rh Rh Rh Rh Rh Rh Rh Rh Rh Rh Rh Rh Rh Ag", "lowest_form_A": [[0.0, 0.0, 1.22], [0.0, 0.0, 23.64], [2.11, 3.65, 1.22], [2.11, 3.65, 23.64], [4.21, 0.0, 1.22], [4.21, 0.0, 23.64], [6.32, 3.65, 1.22], [6.32, 3.65, 23.64], [2.11, 1.22, 0.0], [4.21, 2.43, 1.93], [4.21, 2.43, 22.93], [4.21, 4.86, 0.0], [6.32, 6.08, 1.93], [6.32, 6.08, 22.93], [6.32, 1.22, 0.0], [8.43, 2.43, 1.93], [8.43, 2.43, 22.93], [8.43, 4.86, 0.0], [10.53, 6.08, 1.93], [10.53, 6.08, 22.93], [2.1, 1.22, 2.71], [4.21, 2.43, 4.47], [0.0, -0.0, 6.22], [2.12, 1.22, 7.96], [4.21, 2.43, 9.64], [-0.0, -0.0, 11.2], [0.0, -0.01, 13.66], [4.21, 2.43, 15.2], [2.11, 1.21, 16.91], [0.0, -0.0, 18.65], [4.21, 2.43, 20.39], [2.11, 1.22, 22.16], [4.21, 4.86, 2.71], [6.32, 6.08, 4.48], [2.1, 3.65, 6.22], [4.21, 4.85, 7.96], [6.29, 6.09, 9.69], [1.78, 3.83, 11.15], [2.06, 3.67, 13.63], [6.31, 6.08, 15.15], [4.21, 4.86, 16.91], [2.1, 3.65, 18.65], [6.32, 6.08, 20.39], [4.21, 4.86, 22.16], [6.32, 1.22, 2.71], [8.43, 2.43, 4.48], [4.21, -0.0, 6.22], [6.31, 1.22, 7.96], [8.42, 2.4, 9.69], [4.21, -0.38, 11.15], [4.21, -0.06, 13.63], [8.42, 2.42, 15.15], [6.32, 1.21, 16.91], [4.21, -0.0, 18.64], [8.42, 2.43, 20.39], [6.32, 1.22, 22.16], [8.42, 4.86, 2.72], [10.53, 6.08, 4.48], [6.32, 3.65, 6.22], [8.42, 4.86, 8.06], [10.56, 6.09, 9.69], [6.64, 3.83, 11.15], [6.36, 3.67, 13.63], [10.54, 6.08, 15.15], [8.42, 4.86, 16.92], [6.32, 3.65, 18.65], [10.53, 6.08, 20.39], [8.42, 4.86, 22.16], [0.0, -0.0, 3.67], [2.1, 1.21, 5.36], [4.21, 2.43, 7.03], [0.0, -0.0, 8.75], [2.14, 1.23, 10.54], [2.12, 1.22, 14.36], [0.0, -0.0, 16.11], [4.21, 2.43, 17.8], [2.11, 1.22, 19.5], [0.0, -0.0, 21.19], [2.1, 3.65, 3.68], [4.21, 4.87, 5.36], [6.33, 6.07, 7.08], [2.12, 3.64, 8.76], [4.21, 4.81, 10.54], [6.31, 6.08, 12.43], [4.21, 4.84, 14.36], [2.1, 3.64, 16.1], [6.32, 6.08, 17.79], [4.21, 4.86, 19.5], [2.1, 3.65, 21.19], [4.21, -0.0, 3.68], [6.33, 1.21, 5.36], [8.43, 2.44, 7.08], [4.21, 0.01, 8.76], [6.28, 1.23, 10.54], [8.43, 2.42, 12.43], [6.3, 1.22, 14.36], [4.21, -0.01, 16.1], [8.42, 2.43, 17.79], [6.32, 1.22, 19.5], [4.21, -0.0, 21.19], [6.32, 3.65, 3.68], [8.42, 4.86, 5.37], [10.52, 6.07, 7.08], [6.31, 3.64, 8.76], [10.54, 6.08, 12.43], [8.42, 4.86, 14.36], [6.32, 3.64, 16.1], [10.53, 6.08, 17.79], [8.42, 4.86, 19.51], [6.32, 3.65, 21.19], [4.21, 2.43, 12.37]], "top_of_the_easiest_route_A": [[0.0, 0.0, 1.22], [0.0, 0.0, 23.64], [2.11, 3.65, 1.22], [2.11, 3.65, 23.64], [4.21, 0.0, 1.22], [4.21, 0.0, 23.64], [6.32, 3.65, 1.22], [6.32, 3.65, 23.64], [2.11, 1.22, 0.0], [4.21, 2.43, 1.93], [4.21, 2.43, 22.93], [4.21, 4.86, 0.0], [6.32, 6.08, 1.93], [6.32, 6.08, 22.93], [6.32, 1.22, 0.0], [8.43, 2.43, 1.93], [8.43, 2.43, 22.93], [8.43, 4.86, 0.0], [10.53, 6.08, 1.93], [10.53, 6.08, 22.93], [2.1, 1.22, 2.71], [4.19, 2.45, 4.47], [-0.02, 0.03, 6.17], [2.08, 1.24, 8.04], [4.17, 2.55, 9.67], [-2.05, 0.31, 12.3], [0.17, -0.15, 13.61], [4.24, 2.37, 15.21], [2.13, 1.17, 16.94], [0.02, -0.04, 18.66], [4.22, 2.41, 20.4], [2.11, 1.21, 22.17], [4.21, 4.87, 2.71], [6.31, 6.1, 4.47], [2.09, 3.67, 6.21], [4.18, 4.91, 7.98], [6.24, 6.06, 9.64], [2.04, 3.19, 11.16], [2.12, 3.54, 13.64], [6.36, 6.0, 15.23], [4.24, 4.82, 16.96], [2.13, 3.62, 18.67], [6.33, 6.06, 20.41], [4.22, 4.86, 22.17], [6.31, 1.22, 2.69], [8.42, 2.45, 4.46], [4.19, 0.02, 6.21], [6.29, 1.24, 7.82], [8.39, 2.44, 9.62], [3.75, 0.19, 11.13], [4.14, -0.08, 13.69], [8.46, 2.38, 15.19], [6.35, 1.17, 17.0], [4.23, -0.04, 18.67], [8.44, 2.41, 20.4], [6.32, 1.21, 22.17], [8.42, 4.87, 2.71], [10.52, 6.09, 4.47], [6.3, 3.69, 6.2], [8.42, 4.91, 7.96], [10.6, 6.11, 9.75], [6.27, 3.73, 11.19], [6.37, 3.59, 13.7], [10.6, 6.01, 15.06], [8.46, 4.82, 16.95], [6.34, 3.62, 18.68], [10.54, 6.06, 20.4], [8.43, 4.86, 22.17], [-0.01, 0.01, 3.66], [2.1, 1.24, 5.34], [4.18, 2.46, 7.07], [-0.08, 0.04, 8.59], [4.3, 2.26, 12.47], [2.13, 1.17, 14.4], [0.03, -0.06, 16.11], [4.23, 2.39, 17.83], [2.12, 1.19, 19.53], [0.01, -0.02, 21.2], [2.1, 3.66, 3.67], [4.2, 4.88, 5.34], [6.3, 6.13, 7.04], [2.08, 3.68, 8.75], [6.49, 5.92, 12.58], [4.31, 4.75, 14.44], [2.14, 3.6, 16.13], [6.34, 6.05, 17.83], [4.23, 4.84, 19.53], [2.12, 3.64, 21.2], [4.2, 0.01, 3.66], [6.29, 1.24, 5.31], [8.41, 2.48, 7.0], [4.2, 0.02, 8.74], [6.25, 1.36, 10.27], [8.3, 2.47, 12.54], [6.33, 1.18, 14.51], [4.26, -0.05, 16.15], [8.46, 2.39, 17.83], [6.34, 1.19, 19.54], [4.22, -0.01, 21.2], [6.31, 3.66, 3.66], [8.4, 4.89, 5.32], [10.5, 6.08, 7.01], [6.31, 3.73, 8.7], [8.49, 4.88, 10.54], [11.31, 5.32, 12.15], [8.48, 4.81, 14.45], [6.35, 3.59, 16.2], [10.56, 6.04, 17.82], [8.44, 4.84, 19.53], [6.33, 3.63, 21.2], [0.5, 0.18, 11.16]]}, "notes_on_the_results": {"doubts": ["For Ag in place of Rh, with one Rh vacancy, at the boundary: its route along [1-10] passes a form with an atom on another element's site, and such routes weren't sought systematically.", "For Ag in place of Rh, with one Rh vacancy, at the boundary: its route along [11-2] passes a form with an atom on another element's site, and such routes weren't sought systematically."]}, "run_times": ["search for forms and paths on the learned potential PET-MAD, 2 runs (111 atoms): 25 to 986 s each on 16 vCPUs (AMD EPYC 9755).", "force constants on the learned potential PET-MAD, from which DFT's optimiser starts, 6 runs (111 atoms): 31 to 108 s each on 8 vCPUs (AMD EPYC 9755).", "r²SCAN relaxations of forms, paths and saddles in the DFT code, 8 runs (111 atoms): 8 to 43 s each on one H100.", "search for forms and paths on the learned potential PET-MAD, 11 runs (111 to 127 atoms): 1 to 216 s each on 8 vCPUs (AMD EPYC 9755).", "r²SCAN single point, with a search for lower electronic states, in the DFT code, 6 runs (111 to 112 atoms): 638 to 874 s each on 8 vCPUs (AMD EPYC 9755, Intel Xeon).", "PBEsol stresses of the perfect crystal, for its lattice, in the DFT code (2 atoms): 10 s on 16 vCPUs (AMD EPYC).", "PBEsol single point, with a search for lower electronic states, in the DFT code, 3 runs (111 to 112 atoms): 338 to 397 s each on 8 vCPUs (AMD EPYC 9755, Intel Xeon).", "RPBE stresses of the perfect crystal, for its lattice, in the DFT code (2 atoms): 8 s on 16 vCPUs (AMD EPYC).", "RPBE single point, with a search for lower electronic states, in the DFT code, 3 runs (111 to 112 atoms): 334 to 381 s each on 8 vCPUs (AMD EPYC, AMD EPYC 9755).", "r²SCAN relaxations of forms, paths and saddles in the DFT code, 5 runs (127 atoms): 300 to 675 s each on 8 vCPUs (AMD EPYC 9755).", "r²SCAN single point, with a search for lower electronic states, in the DFT code, 5 runs (127 atoms): 30 to 31 s each on one H100.", "PBEsol single point, with a search for lower electronic states, in the DFT code, 3 runs (127 atoms): 18 s each on one H100.", "RPBE single point, with a search for lower electronic states, in the DFT code, 3 runs (127 atoms): 18 to 19 s each on one H100.", "r²SCAN single point, with a search for lower electronic states, in the DFT code (128 atoms): 207 s on 16 vCPUs (AMD EPYC).", "PBEsol single point, with a search for lower electronic states, in the DFT code (128 atoms): 87 s on 16 vCPUs (AMD EPYC).", "RPBE single point, with a search for lower electronic states, in the DFT code (128 atoms): 80 s on 16 vCPUs (AMD EPYC)."]}